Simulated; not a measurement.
{"formula": "IrAl", "space_group": "Pm-3m", "property": "relaxed structure and ground state", "method": {"name": "RPBE", "program": "dft", "in_general": "The crystal is relaxed with density functional theory in a plane-wave PAW code, using RPBE, a GGA functional, with spin. DFT starts from a learned potential's guess (PET-MAD or PET-OMat) where that lies near the starting structure, and from the starting structure too where the guess goes far. A few collinear magnetic orders are tried wherever a moment survives, and the relaxation keeps the starting symmetry unless such an order lowers it. All this is at 0 K, for perfectly ordered crystals, without zero-point energy, spin–orbit coupling, a Hubbard U or long-range dispersion forces."}, "values": {"volume_Å3_per_atom": 13.92, "density_g_per_cm3": 13.07, "formation_energy_eV_per_atom": -0.92, "band_gap_eV": 0.0, "magnetic_order": "none"}, "structure": {"cell": {"a": 3.031}, "sites": [["Ir", "1a", 0, 0, 0], ["Al", "1b", 0.5, 0.5, 0.5]], "relaxed_in": "RPBE", "starting_structure": "a calculated one from the Open Quantum Materials Database", "before_relaxation": {"space_group": "Pm-3m", "cell": {"a": 2.998}, "sites": [["Ir", "1a", 0, 0, 0], ["Al", "1b", 0.5, 0.5, 0.5]]}}, "notes_on_the_results": {"notes": ["Relaxed IrAl: space group Pm-3m, 2 atoms in the primitive cell, 13.92 Å³ per atom, 13.07 g/cm³", "Neighbours: Ir has 8 Al at 2.63 Å and 6 Ir at 3.03 Å. Al has 8 Ir at 2.63 Å and 6 Al at 3.03 Å.", "Formation energy: −0.920 eV per atom, from fcc Ir (space group Fm-3m) and fcc Al (space group Fm-3m).", "Magnetism: no moments. No lower state came from starting with parallel spins.", "Band gap (RPBE): none, so it is a metal. Its electrons could fill whole bands, but these overlap the next by at least 1.54 eV. The density of states at the Fermi level, averaged over about 0.1 eV, is 0.22 per eV per atom."]}, "run_times": {"this_calculation": ["The learned potential PET-MAD, first guess at the structure, which DFT may not use (2 atoms): 12 s on 4 vCPUs (AMD EPYC).", "RPBE single point, 4 runs (2 atoms): from 4 s (2,048 k-points, light settings) to 7 s (2,048 k-points, spin-polarised, light settings) on 4 vCPUs (Intel Xeon), summing to 23 s.", "RPBE relaxation, 2 runs (2 atoms): 7 s (3,456 k-points, 5 steps) and 10 s (8,788 k-points, 4 steps) on 4 vCPUs (Intel Xeon).", "RPBE single point with band energies (2 atoms, 1,458 k-points, bands at 248 k-points): 10 s on 4 vCPUs (Intel Xeon).", "Together these used 4.1 vCPU-minutes."]}}